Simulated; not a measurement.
{"formula": "CaSbO(AsO4)", "space_group": "P2_12_12_1", "property": "electric field gradients and quadrupole couplings", "method": {"name": "r²SCAN", "program": "dft", "known_error": "In our tests on 74 crystals, 83 quadrupole couplings of various elements lay typically 10% from the measured ones, and within 25% four times in five, though small ones can be far off."}, "notes": ["The gradients are for atoms at rest. Vzz is the tensor's principal value of largest size. A coupling is the size of eQVzz/h, for the isotope's tabulated quadrupole moment Q (Stone, IAEA, INDC(NDS)-0833, 2021). A site's number counts its element's sites in the structure's order.", "Spin–orbit coupling is left out, which can move the gradients at and beside Sb. In our tests it moved some heavy elements' by next to nothing, and Bi's in Bi₂Se₃ by over half.", "The remaining notes are on the crystal's structure and ground state.", "The gap in r²SCAN is typically 20 to 30% too narrow, by our tests."], "caution": "Some of these results are doubtful; see the notes after them.", "structure": {"cell": {"a": 7.287, "b": 7.692, "c": 8.506}, "sites": [["Ca", "4a", 0.0108, 0.1422, 0.1006], ["Sb", "4a", 0.2084, 0.2398, 0.4482], ["As", "4a", 0.0456, 0.4168, 0.7955], ["O", "4a", 0.0394, 0.3475, 0.3071], ["O", "4a", 0.0688, 0.6063, 0.9], ["O", "4a", 0.1173, 0.4487, 0.6069], ["O", "4a", 0.1765, 0.2707, 0.8884], ["O", "4a", 0.1801, 0.8734, 0.6991]], "relaxed_in": "r²SCAN", "starting_structure": "a calculated one from the Materials Project"}, "values": {"sites": {"Ca": {"Vzz_1e21_V_per_m2": -2.31, "asymmetry": 0.85, "isotope": "43Ca", "quadrupole_coupling_size_MHz": 2.27, "highest_NQR_line_MHz": 0.45}, "Sb": {"Vzz_1e21_V_per_m2": -54.4, "asymmetry": 0.24, "isotope": "121Sb", "quadrupole_coupling_size_MHz": 714, "highest_NQR_line_MHz": 212}, "As": {"Vzz_1e21_V_per_m2": -6.57, "asymmetry": 0.83, "Vzz_axis": "at 25° to its shortest bond (to O)", "isotope": "75As", "quadrupole_coupling_size_MHz": 49.4, "highest_NQR_line_MHz": 27.4}, "O1": {"Vzz_1e21_V_per_m2": 8.25, "asymmetry": 0.43, "isotope": "17O", "quadrupole_coupling_size_MHz": 5.11, "highest_NQR_line_MHz": 1.48}, "O2": {"Vzz_1e21_V_per_m2": 12.8, "asymmetry": 0.5, "isotope": "17O", "quadrupole_coupling_size_MHz": 7.91, "highest_NQR_line_MHz": 2.27}, "O3": {"Vzz_1e21_V_per_m2": 12.8, "asymmetry": 0.48, "isotope": "17O", "quadrupole_coupling_size_MHz": 7.95, "highest_NQR_line_MHz": 2.29}, "O4": {"Vzz_1e21_V_per_m2": 13.0, "asymmetry": 0.26, "isotope": "17O", "quadrupole_coupling_size_MHz": 8.03, "highest_NQR_line_MHz": 2.38}, "O5": {"Vzz_1e21_V_per_m2": 13.2, "asymmetry": 0.36, "isotope": "17O", "quadrupole_coupling_size_MHz": 8.16, "highest_NQR_line_MHz": 2.39}}}, "ground_state": {"method": "r²SCAN", "program": "dft", "energy_above_hull_meV_per_atom": 102, "magnetic_order": "none"}, "notes_on_the_results": {"notes": ["By Löwdin's projections, As's p orbital along the axis of Vzz holds 0.67 electrons, and the two across it 0.67 each on average. These counts move charge from anions to cations, so they compare only between sites with like neighbours, and to about 0.03 electron. In our tests an imbalance of under 0.2 electron followed the gradient poorly.", "Where the asymmetry is near 1, Vzz's sign and axis say little."]}, "run_times": {"this_property": ["r²SCAN single point with electric field gradients (32 atoms, 96 k-points): 37 s on 16 vCPUs (Intel Xeon).", "r²SCAN single point (32 atoms, 96 k-points): 54 s on 16 vCPUs (Intel Xeon).", "Together these used 24 vCPU-minutes."]}}